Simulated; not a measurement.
{"formula": "CaTi4N6", "space_group": "Cmcm", "property": "band gap", "method": {"name": "HSE06, without phonons or spin–orbit coupling, but for the values that name the coupling", "program": "dft", "known_error": "In our tests on 150 semiconductors to which it gave 1 to 4 eV, HSE06 missed the measured gap by 0.3 eV on average, and was up to about 1 eV too narrow in ionic ones."}, "notes": ["HSE06's band edges were sought on its k-mesh, at points where the ground state's bands lie at or near their edges, and where its own levels pointed to a narrower gap. So a place that symmetry doesn't fix is usually taken from those bands, and is only rough.", "Coordinates of k are in the reciprocal axes of the conventional cell."], "values": {"band_gap_eV": 1.09, "gap_type": "indirect", "valence_top_at": "near k = (0.15, 0, 0)", "conduction_bottom_at": "zone-boundary point k = (0, 1, 0)", "least_direct_gap_eV": 1.46, "least_direct_gap_at": "zone-boundary point k = (0, 1, 0)", "band_gap_with_spin_orbit_eV": 1.09}, "structure": {"cell": {"a": 2.992, "b": 9.951, "c": 15.671}, "sites": [["Ca", "4c", 0, 0.1512, 0.25], ["Ti", "8f", 0, 0.1045, 0.6378], ["Ti", "8f", 0, 0.3702, 0.5493], ["N", "4a", 0, 0, 0], ["N", "4c", 0, 0.8326, 0.25], ["N", "8f", 0, 0.2629, 0.0818], ["N", "8f", 0, 0.4726, 0.6516]], "relaxed_in": "r²SCAN", "starting_structure": "a calculated one from the Alexandria database"}, "ground_state": {"method": "r²SCAN", "program": "dft", "energy_above_hull_meV_per_atom": 0, "band_gap_eV": 0.57, "magnetic_order": "none"}, "notes_on_the_results": {"notes": ["Spin–orbit coupling doesn't change the gap in r²SCAN on this structure, and so is taken not to change HSE06's."]}, "run_times": {"this_property": ["HSE06 single point with band energies (22 atoms, 96 k-points, bands at 2 k-points): 46 s on 16 vCPUs (AMD EPYC).", "r²SCAN+SOC single point with band energies (22 atoms, 96 k-points, with a search for the band edges over many further k-points): 36 s on 16 vCPUs (AMD EPYC).", "Together these used 22 vCPU-minutes.", "Of these, the runs added for a study of the band edges with spin–orbit coupling (methods run: r²SCAN+SOC) used 9.6 vCPU-minutes.", "A calculation may also rest on runs that weren't added for it."]}}